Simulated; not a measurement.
{"formula": "CdZrBr6", "space_group": "P-31c", "property": "electric field gradients and quadrupole couplings", "method": {"name": "r²SCAN+rVV10", "program": "dft", "known_error": "In our tests on 74 crystals, 83 quadrupole couplings of various elements lay typically 10% from the measured ones, and within 25% four times in five, though small ones can be far off."}, "notes": ["The gradients are for atoms at rest. Vzz is the tensor's principal value of largest size. A coupling is the size of eQVzz/h, for the isotope's tabulated quadrupole moment Q (Stone, IAEA, INDC(NDS)-0833, 2021).", "The remaining notes are on the crystal's structure and ground state.", "The gap of a halide in r²SCAN+rVV10 is typically 25 to 35% too narrow, by our tests."], "structure": {"cell": {"a": 6.772, "c": 12.474}, "sites": [["Cd", "2a", 0, 0, 0.25], ["Zr", "2c", "1/3", "2/3", 0.25], ["Br", "12i", 0.0204, 0.3485, 0.1258]], "relaxed_in": "r²SCAN+rVV10", "starting_structure": "a calculated one, made by putting other elements into a structure from the Materials Project or the Crystallography Open Database and relaxing it with the learned potential PET-OMat"}, "values": {"sites": {"Cd": {"Vzz_1e21_V_per_m2": 0.5, "asymmetry": 0.0}, "Zr": {"Vzz_1e21_V_per_m2": -0.54, "asymmetry": 0.0, "isotope": "91Zr", "quadrupole_coupling_size_MHz": 2.3, "highest_NQR_line_MHz": 0.691}, "Br": {"Vzz_1e21_V_per_m2": -14.5, "asymmetry": 0.27, "Vzz_axis": "at 89° to its shortest bond (to Zr)", "isotope": "79Br", "quadrupole_coupling_size_MHz": 108, "highest_NQR_line_MHz": 54.9}}}, "ground_state": {"method": "r²SCAN+rVV10", "program": "dft", "energy_above_hull_meV_per_atom": 6, "magnetic_order": "none"}, "notes_on_the_results": {"notes": ["By Löwdin's projections, Br's p orbital along the axis of Vzz holds 1.88 electrons, and the two across it 1.77 each on average. These counts move charge from anions to cations, so they compare only between sites with like neighbours, and to about 0.03 electron. In our tests an imbalance of under 0.2 electron followed the gradient poorly."]}, "run_times": {"this_property": ["r²SCAN+rVV10 single point with electric field gradients (16 atoms, 75 k-points): 30 s on 4 vCPUs (Intel Xeon).", "r²SCAN+rVV10 single point (16 atoms, 75 k-points): 41 s on 4 vCPUs (Intel Xeon).", "Together these used 4.7 vCPU-minutes."]}}